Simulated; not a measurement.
{"formula": "Na2Ti2Sb2O", "space_group": "I4/mmm", "property": "sound speeds, the Debye temperature, and rough estimates of the thermal conductivity", "method": {"name": "Christoffel's equation for sound, starting from the crystal as relaxed in MS2", "program": "VASP 6.6.1", "in_general": "The elastic constants, from strained cells in the ground state's own method, give the speeds and the Debye temperature. Cahill's model gives the conductivity of a glass, and Slack's formula a rough one for the crystal, with no scattering calculated and the anharmonicity guessed from Poisson's ratio. In our test on 51 measured crystals, with r²SCAN's elastic constants, Slack's was typically off by a factor of 2.6, either way. The ground state's own program gives the stresses. Our own scripts fit the elastic constants to them, and apply the published formulas.", "caveats": ["The ground state's runs didn't search the filling of the open d or f shell, so a state of lower energy, perhaps with a gap, may have been missed."]}, "values": {"longitudinal_sound_speed_of_a_polycrystal_in_km/s": null, "shear_sound_speed_of_a_polycrystal_in_km/s": null, "Debye_mean_of_the_sound_speeds_in_km/s": null, "highest_sound_speed_in_any_direction_in_km/s": null, "lowest_sound_speed_in_any_direction_in_km/s": null, "acoustic_impedance_of_a_polycrystal_in_MRayl": null, "Debye_temperature_from_the_elastic_constants_in_K": null, "least_lattice_thermal_conductivity_at_300_K_by_Cahill's_model_in_W/(m_K)": null, "lattice_thermal_conductivity_at_300_K_by_Slack's_formula_in_W/(m_K)": null}, "structure": {"cell": {"a": 4.142, "c": 16.569}, "sites": [["Na", "4e", 0, 0, 0.182], ["Ti", "4c", 0, 0.5, 0], ["Sb", "4e", 0, 0, 0.3789], ["O", "2a", 0, 0, 0]], "relaxed_in": "MS2", "starting_structure": "a measured one from the Crystallography Open Database"}, "notes_on_the_results": {"notes": ["Sound, from the elastic constants by VASP's MS2: not settled, since a strained cell's calculation failed."]}, "run_times": {"this_calculation": ["The learned potential PET-OMat, finite-difference Hessian to precondition DFT's relaxation, 8 runs (14 atoms): 10 to 11 s each on 4 vCPUs (AMD EPYC), summing to 82 s.", "VASP, MS2 relaxation in a fixed cell for the elastic constants, 2 runs (14 atoms, 1,008 k-points, spin-polarised): 4.1 h (5 steps) and 5.0 h (11 steps) on 32 vCPUs (AMD EPYC).", "VASP, MS2 relaxation in a fixed cell for the elastic constants, unfinished (14 atoms, 1,008 k-points, spin-polarised): 5.0 h on 32 vCPUs (AMD EPYC).", "Together these used 451 vCPU-hours."]}}